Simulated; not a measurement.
{"formula": "Ba2Hf3Se8", "space_group": "C2/m", "property": "orbital make-up of the electronic states", "method": {"name": "r²SCAN+rVV10, with Löwdin's projections of the states", "program": "our DFT code", "known_error": "In our tests on 61 crystals, our DFT code and VASP agreed within 0.05 eV on a centre and 1 point on a share nine times in ten, but another choice of orbitals often changes a share by 10 to 60% of itself, and typically moves a centre by 0.1 eV, or by 0.3 for an early metal's d and 0.7 for a metal's p."}, "notes": ["Our DFT code projects the states on free atoms' orbitals, made orthogonal by Löwdin's method, and our own script averages over energy, so counts and shares are approximate.", "A shell's centre is the mean energy of the middle 80% of its filled states, over all its element's atoms, and its marks are the means around their 10% and 90% points. Its count includes its share of the bonds, so a formally empty shell has one too.", "Energies are from the valence-band top, and states are counted down to −17 eV. A shell may have gaps between its marks, so its centre is a mean and needn't be a level. Weight in a distant band can pull a mark far out, and the centre too.", "The shares of the highest filled and the lowest empty state are means over any states that are degenerate with them. Those within 0.3 eV can differ, since a flatter band nearby can outweigh that state.", "The rest of the states lies in shells that aren't named, such as most elements' outer s, or in no orbital, as between the atoms. Most metals' empty p shells aren't projected on, so their neighbours' counts and shares take in part of that weight.", "The empty d shell of Ba is projected on for the shares, and not for the counts.", "The d shell of Ba is wide enough to take in part of the neighbours' states, so its weight in the filled states can be too high.", "These states are calculated without spin–orbit coupling, which would split Ba 5p, Hf 5d and Se 4p.", "The remaining notes are on the crystal's structure and ground state.", "The gap in r²SCAN+rVV10 is typically 20 to 30% too narrow, by our tests.", "With spin–orbit coupling a gap in r²SCAN+rVV10 is usually too narrow, so it needn't be nearer the real one than the gap without."], "values": {"filled_shells": {"Ba 5p": {"electrons_per_atom": 6.0, "centre_eV": -12.5, "lower_mark_eV": -13.1, "upper_mark_eV": -11.4}, "Hf 5d": {"electrons_per_atom": 2.6, "centre_eV": null, "lower_mark_eV": null, "upper_mark_eV": -1.2}, "Se 4p": {"electrons_per_atom": 4.8, "centre_eV": -2.0, "lower_mark_eV": -3.6, "upper_mark_eV": -0.5}}, "shares_within_0.3_eV_of_the_valence_band_top_percent": {"Se 4p": 91, "Hf 5d": 4, "Ba 5d": 3, "the rest": 2}, "shares_within_0.3_eV_of_the_conduction_band_bottom_percent": {"Hf 5d": 78, "Se 4p": 10, "Ba 5d": 4, "the rest": 8}, "shares_of_the_highest_filled_state_percent": {"Se 4p": 93, "Ba 5d": 3, "Hf 5d": 2, "the rest": 2}, "shares_of_the_lowest_empty_state_percent": {"Hf 5d": 79, "Se 4p": 8, "Ba 5d": 5, "the rest": 8}}, "structure": {"cell": {"a": 15.482, "b": 7.836, "c": 6.819, "beta": 107.66}, "sites": [["Ba", "4i", 0.2588, 0, 0.8266], ["Hf", "2a", 0, 0, 0], ["Hf", "4h", 0, 0.2612, 0.5], ["Se", "4i", 0.1001, 0, 0.3955], ["Se", "4i", 0.3896, 0, 0.5417], ["Se", "8j", 0.0988, 0.238, 0.8941]], "relaxed_in": "r²SCAN+rVV10", "starting_structure": "a calculated one from the Alexandria database"}, "ground_state": {"method": "r²SCAN+rVV10", "program": "our DFT code", "energy_above_hull_meV_per_atom": 75, "magnetic_order": "none"}, "notes_on_the_results": {"notes": ["Part of Hf 5d lies far down, among the s bands, which pull its lower mark down to −10.3 eV, and can pull its centre too, which comes out at −3.14 eV, so neither is given as a value.", "The highest energy at which Ba 5p holds most of the states is −12.77 eV, with no empty range between that and the next filled states."]}, "run_times": {"this_property": ["Our DFT code, r²SCAN+rVV10 single point with density of states, 2 runs (13 atoms, 4×4×4 k-mesh, 576-point k-mesh for the density of states): 54 to 65 s each on 16 vCPUs (AMD EPYC).", "Of these, the runs added for the analysis of the shells (methods run: r²SCAN+rVV10) used 17 vCPU-minutes.", "Of these, the runs added for the analysis of the band edges (methods run: r²SCAN+rVV10) used 14 vCPU-minutes.", "A calculation may also rest on runs that weren't added for it."]}}